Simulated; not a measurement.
{"material": "amorphous SiO₂/largely crystalline HfO₂ with an oxide layer of 75% Eu and 25% La", "family": "dipole layers between amorphous silica and largely crystalline hafnia", "design": {"dopant": "Eu", "codopant": "La", "share": 25}, "added_cations_1e14_per_cm2": {"Eu": 5.44, "La": 1.81}, "method": "Learned potentials made this structure. NEP89 quenched the two films, and PET-MAD relaxed them, and then, with every mass set to 25 u, melted the middle of the stack at 5000 K, held it at 3200 K for 4.5 ps, cooled it to 1400 K in 9 ps and then to 100 K, and relaxed it. r²SCAN in VASP at 420 eV (PAW, Γ point, dipole correction) then relaxed it for up to 12 steps, towards 0.12 eV/Å. Atoms tagged 0 stayed where the potentials put them, and those tagged 2 moved as one body. A threshold shift is the vacuum step of a blank, which is the same stack with a layer of HfO₂, less this stack's. The learned potential is poor for open 4f shells, so it melted Y in place of Eu, and only the DFT relaxation tells the two apart. There Eu is trivalent, with its 4f electrons held in the core, so their levels are left out of the gap. Our DFT code has no PAW file of Eu, Gd or Yb with 4f in the core, so VASP calculated these cells. The undoped ones are our DFT code's.", "check_against_measurements": "This method missed its check: for six elements, differences between mean shifts were 0.32 V off, where 0.25 was allowed and predicting no change gives 0.44. That supports a large change's direction, and not its size. The other quantities are unchecked. No measured shift was compared for Eu.", "limits": "There is no silicon channel, gate metal or fixed charge, and the layer was put at the interface by hand. The potentials have no explicit long-range electrostatics. PET-MAD's energies favour large dipoles more than r²SCAN's do, so it probably exaggerates differences between layers. The slab's free faces can set its gap. The melt's height is fixed by an assumed volume for each oxide, which the added thickness mostly repeats.", "note": "This is one small glass. Its step scatters from glass to glass by 0.6 to 1.2 V, depending on the layer, so only the mean of many is a prediction. A state's shares are of its weight inside VASP's PAW spheres, and another division would give other shares.", "zero_of_the_shifts": "The blank only adds HfO₂ to HfO₂, which should shift nothing, yet its vacuum step lies 0.26 ± 0.05 V from that of the stack with no layer, for an unknown cause. So the zero of these shifts is unsure by about that much, and those from the blank were mostly more negative than the measured ones.", "threshold_shift_of_all_cells_V": {"mean": -0.453, "standard_error": 0.068, "cells": 128, "mean_from_the_stack_with_no_layer": -0.188}, "r2SCAN": {"vacuum_step_hafnia_less_silica_eV": -1.577, "slab_gap_eV": 4.377, "highest_filled_state_shares": {"O": 0.89, "Si": 0.0, "Hf": 0.0, "Eu": 0.11, "La": 0.0}, "lowest_empty_state_shares": {"O": 0.13, "Si": 0.01, "Hf": 0.14, "Eu": 0.43, "La": 0.29}, "threshold_shift_V": -0.042, "largest_force_left_eV_per_angstrom": 0.51, "dopants": {"Eu": {"effective_coordination_number": 5.35, "oxygen_bond_angstrom": 2.289, "share_of_its_oxygens_on_Si": 0.52, "share_of_its_oxygens_on_Hf": 0.59}, "La": {"effective_coordination_number": 6.12, "oxygen_bond_angstrom": 2.436, "share_of_its_oxygens_on_Si": 0.57, "share_of_its_oxygens_on_Hf": 0.57}}, "Si_O_Si_bridges": 40, "oxygens_on_one_Si": 16, "O_O_bonds": 0}, "structure_from_the_learned_potentials": {"cell_angstrom": [10.5, 10.5, 30.0], "elements": "O O O O O O Si Si O Si Si O Si Si O O O Si O O O O O Si O Si O O O O O O Si O O Si Si Si O Si O O O O Si O O O Si O O Si Si Si O Si O O O Si O Si O O O Si O O O Si O O O Hf O Hf O O Hf O O O O O Hf Hf O O O O O O Hf O Hf O O O O Hf O O O O O O Hf Hf Hf Hf O O Hf O O O Hf Hf O O O Hf O O O Hf Hf Hf O Hf O O O Hf Hf O O Hf O O O O O Hf O O O Eu O La O Eu Eu O Eu O O O Eu O Eu O O La", "tags": "01001011010111000000111110000110010111011001010100001110001000111111111121122112221212221211211211112221111212112222212221212222212112111211211111111111111111111111", "positions_angstrom": [[6.141, 8.973, 7.667], [8.823, 3.211, 14.866], [9.391, 1.949, 9.427], [10.166, 5.298, 6.621], [1.034, 7.984, 10.354], [6.963, 2.756, 8.78], [8.333, 3.192, 9.587], [2.625, 1.04, 12.15], [1.742, 6.793, 5.849], [4.442, 8.679, 10.832], [8.683, 5.002, 7.227], [8.917, 0.355, 11.51], [9.35, 4.595, 14.112], [1.767, 1.958, 17.134], [5.403, 3.307, 6.822], [3.148, 7.397, 8.026], [1.824, 9.548, 8.35], [3.17, 6.574, 6.621], [3.683, 3.306, 8.8], [4.172, 9.455, 9.416], [5.442, 9.596, 11.75], [6.25, 1.288, 13.258], [0.064, 4.216, 13.102], [3.379, 3.424, 10.425], [4.949, 7.229, 10.405], [0.199, 6.823, 6.372], [8.494, 9.266, 6.943], [4.538, 7.1, 5.893], [6.724, 8.22, 5.372], [3.246, 5.547, 16.017], [1.919, 3.228, 16.086], [7.877, 6.436, 7.006], [0.592, 8.653, 8.937], [1.977, 3.982, 11.15], [10.077, 9.801, 9.421], [9.042, 0.413, 9.916], [1.596, 8.73, 11.708], [5.297, 0.002, 13.101], [7.638, 0.006, 9.181], [7.044, 6.143, 12.808], [5.72, 9.525, 14.417], [3.407, 5.007, 6.873], [8.854, 4.558, 8.801], [2.619, 4.312, 13.773], [5.357, 8.448, 6.31], [7.916, 4.784, 13.316], [4.016, 9.436, 6.652], [3.037, 1.013, 16.979], [8.147, 7.855, 6.161], [7.968, 3.675, 6.542], [6.979, 1.038, 6.834], [7.304, 10.127, 7.655], [3.094, 4.074, 15.314], [5.379, 5.691, 10.317], [6.7, 0.041, 16.624], [4.506, 4.257, 7.788], [0.11, 7.644, 7.773], [5.345, 5.358, 8.702], [0.757, 8.343, 13.01], [3.329, 9.028, 8.101], [9.567, 7.525, 5.393], [6.842, 2.643, 7.17], [8.048, 3.247, 11.148], [8.442, 10.303, 14.655], [3.461, 1.91, 11.033], [7.114, 9.649, 15.321], [4.446, 4.523, 10.97], [10.32, 5.305, 17.401], [6.685, 5.729, 11.275], [1.56, 3.688, 12.704], [3.726, 0.458, 13.214], [1.59, 2.068, 12.899], [10.35, 3.614, 24.626], [3.358, 9.127, 18.851], [10.285, 7.794, 20.61], [10.348, 10.305, 23.101], [5.099, 9.186, 22.814], [6.827, 5.33, 20.927], [5.185, 6.675, 20.451], [5.098, 6.464, 22.614], [5.099, 3.935, 22.804], [6.847, 3.615, 24.624], [3.322, 8.29, 17.013], [8.598, 9.19, 22.808], [5.032, 1.367, 20.515], [6.848, 5.053, 23.094], [10.351, 6.421, 24.566], [10.346, 1.171, 24.578], [6.859, 2.571, 20.425], [1.598, 9.185, 22.809], [10.33, 5.299, 20.853], [3.399, 5.342, 20.996], [1.598, 7.712, 24.198], [3.427, 0.077, 20.978], [3.388, 4.049, 19.435], [8.6, 3.94, 22.812], [7.488, 8.144, 15.828], [1.709, 10.373, 11.531], [8.424, 5.389, 18.95], [6.831, 9.323, 19.28], [5.106, 1.214, 22.617], [8.599, 6.467, 22.612], [3.346, 8.861, 24.628], [6.798, 0.072, 20.928], [8.473, 0.173, 18.893], [3.42, 7.823, 20.46], [6.815, 3.948, 18.942], [1.599, 2.466, 24.203], [8.744, 6.583, 17.061], [5.098, 7.714, 24.201], [1.79, 5.317, 19.019], [6.787, 2.986, 17.073], [10.351, 5.051, 23.095], [3.349, 6.418, 24.57], [1.603, 6.462, 22.612], [10.347, 8.862, 24.625], [3.348, 10.299, 23.1], [8.536, 6.721, 20.523], [6.848, 6.421, 24.569], [6.849, 8.863, 24.627], [8.6, 1.22, 22.617], [1.625, 1.309, 20.516], [1.6, 3.933, 22.808], [6.87, 7.918, 20.772], [3.35, 3.612, 24.625], [3.35, 5.051, 23.095], [8.598, 7.717, 24.196], [5.1, 2.467, 24.199], [3.351, 1.17, 24.569], [8.701, 1.502, 20.46], [1.595, 1.213, 22.62], [4.868, 2.708, 18.83], [5.363, 7.981, 18.716], [6.849, 10.305, 23.102], [10.352, 4.194, 19.152], [10.314, 0.106, 20.914], [6.943, 5.67, 16.654], [8.599, 2.467, 24.203], [1.741, 2.756, 18.638], [10.481, 2.599, 20.56], [6.853, 1.172, 24.577], [1.762, 10.442, 19.06], [5.092, 0.046, 18.891], [1.601, 6.756, 20.513], [7.969, 7.426, 12.958], [1.564, 7.902, 18.808], [5.069, 5.219, 18.976], [9.514, 8.206, 14.196], [5.845, 6.019, 13.948], [8.706, 1.561, 16.696], [3.174, 8.339, 11.788], [8.238, 1.871, 12.714], [5.059, 1.52, 16.966], [0.361, 1.213, 16.991], [1.555, 6.717, 16.984], [8.791, 2.886, 18.769], [8.379, 7.954, 18.675], [4.517, 3.288, 15.461], [10.343, 9.295, 18.954], [9.534, 5.943, 14.978], [6.532, 4.192, 15.14], [3.286, 2.606, 20.801], [10.234, 7.973, 16.578], [5.146, 7.222, 16.098]]}, "structure_after_r2SCAN": {"cell_angstrom": [10.5, 10.5, 30.0], "elements": "O O O O O O Si Si O Si Si O Si Si O O O Si O O O O O Si O Si O O O O O O Si O O Si Si Si O Si O O O O Si O O O Si O O Si Si Si O Si O O O Si O Si O O O Si O O O Si O O O Hf O Hf O O Hf O O O O O Hf Hf O O O O O O Hf O Hf O O O O Hf O O O O O O Hf Hf Hf Hf O O Hf O O O Hf Hf O O O Hf O O O Hf Hf Hf O Hf O O O Hf Hf O O Hf O O O O O Hf O O O Eu O La O Eu Eu O Eu O O O Eu O Eu O O La", "tags": "01001011010111000000111110000110010111011001010100001110001000111111111121122112221212221211211211112221111212112222212221212222212112111211211111111111111111111111", "positions_angstrom": [[6.141, 8.973, 7.667], [8.812, 3.375, 14.652], [9.391, 1.949, 9.427], [10.166, 5.298, 6.621], [1.074, 7.993, 10.349], [6.963, 2.756, 8.78], [8.328, 3.199, 9.574], [2.54, 1.123, 12.088], [1.742, 6.793, 5.849], [4.513, 8.751, 10.83], [8.683, 5.002, 7.227], [8.954, 0.272, 11.51], [9.325, 4.751, 13.879], [1.621, 2.064, 16.765], [5.403, 3.307, 6.822], [3.148, 7.397, 8.026], [1.824, 9.548, 8.35], [3.17, 6.574, 6.621], [3.683, 3.306, 8.8], [4.172, 9.455, 9.416], [5.434, 9.797, 11.702], [6.14, 1.504, 13.3], [-0.062, 4.304, 12.792], [3.333, 3.486, 10.376], [5.053, 7.303, 10.439], [0.199, 6.823, 6.372], [8.494, 9.266, 6.943], [4.538, 7.1, 5.893], [6.724, 8.22, 5.372], [3.191, 5.583, 15.738], [1.735, 3.331, 15.702], [7.877, 6.436, 7.006], [0.592, 8.653, 8.937], [1.853, 4.002, 10.9], [10.077, 9.801, 9.421], [9.045, 0.402, 9.907], [1.677, 8.751, 11.675], [5.208, 0.193, 13.045], [7.638, 0.006, 9.181], [6.999, 6.285, 12.57], [5.574, 9.704, 14.353], [3.407, 5.007, 6.873], [8.854, 4.558, 8.801], [2.472, 4.481, 13.459], [5.357, 8.448, 6.31], [7.894, 4.998, 13.142], [4.016, 9.436, 6.652], [2.845, 1.076, 16.524], [8.147, 7.855, 6.161], [7.968, 3.675, 6.542], [6.979, 1.038, 6.834], [7.304, 10.127, 7.655], [2.952, 4.154, 14.982], [5.345, 5.732, 10.279], [6.662, -0.074, 16.57], [4.506, 4.257, 7.788], [0.11, 7.644, 7.773], [5.345, 5.358, 8.702], [0.91, 8.349, 13.011], [3.329, 9.028, 8.101], [9.567, 7.525, 5.393], [6.842, 2.643, 7.17], [8.021, 3.246, 11.131], [8.27, 10.422, 14.482], [3.427, 1.998, 11.034], [7.01, 9.671, 15.178], [4.341, 4.63, 10.952], [10.19, 5.502, 17.031], [6.719, 5.669, 11.094], [1.423, 3.768, 12.45], [3.631, 0.583, 13.179], [1.451, 2.152, 12.748], [10.246, 3.916, 24.164], [3.243, 9.284, 18.372], [10.182, 8.023, 20.102], [10.244, 10.606, 22.639], [4.995, 9.488, 22.351], [6.701, 5.628, 20.502], [5.076, 6.914, 20.008], [4.994, 6.766, 22.152], [4.995, 4.236, 22.342], [6.742, 3.917, 24.161], [3.236, 8.469, 16.529], [8.494, 9.491, 22.346], [4.91, 1.631, 20.063], [6.744, 5.355, 22.632], [10.247, 6.722, 24.104], [10.242, 1.473, 24.116], [6.728, 2.833, 19.905], [1.494, 9.486, 22.347], [10.233, 5.566, 20.455], [3.31, 5.598, 20.532], [1.494, 8.014, 23.736], [3.312, 0.376, 20.577], [3.28, 4.271, 18.985], [8.495, 4.241, 22.35], [7.362, 8.125, 15.47], [1.708, 10.395, 11.471], [8.334, 5.594, 18.604], [6.696, 9.593, 18.814], [5.002, 1.515, 22.155], [8.494, 6.769, 22.149], [3.241, 9.162, 24.166], [6.673, 0.353, 20.476], [8.365, 0.419, 18.528], [3.296, 8.062, 20.007], [6.691, 4.172, 18.387], [1.494, 2.767, 23.74], [8.608, 6.731, 16.745], [4.994, 8.015, 23.738], [1.647, 5.476, 18.616], [6.644, 3.007, 16.658], [10.247, 5.353, 22.632], [3.245, 6.72, 24.108], [1.499, 6.763, 22.15], [10.243, 9.164, 24.163], [3.244, 10.6, 22.638], [8.395, 7.003, 20.094], [6.744, 6.723, 24.107], [6.745, 9.164, 24.164], [8.496, 1.521, 22.155], [1.524, 1.534, 20.08], [1.496, 4.234, 22.346], [6.733, 8.194, 20.322], [3.246, 3.914, 24.163], [3.245, 5.352, 22.633], [8.494, 8.019, 23.734], [4.996, 2.769, 23.737], [3.247, 1.472, 24.107], [8.589, 1.771, 20.036], [1.49, 1.514, 22.158], [4.704, 2.907, 18.333], [5.235, 8.185, 18.27], [6.745, 10.606, 22.64], [10.221, 4.444, 18.787], [10.223, 0.393, 20.479], [6.896, 5.627, 16.393], [8.495, 2.768, 23.741], [1.66, 2.889, 18.231], [10.373, 2.86, 20.128], [6.749, 1.474, 24.115], [1.711, 10.611, 18.682], [4.913, 0.238, 18.506], [1.484, 6.98, 20.045], [7.851, 7.615, 12.612], [1.488, 8.055, 18.303], [4.963, 5.44, 18.521], [9.439, 8.4, 13.854], [5.761, 6.166, 13.66], [8.573, 1.682, 16.42], [3.252, 8.396, 11.78], [8.267, 1.858, 12.699], [4.901, 1.518, 16.504], [0.216, 1.289, 16.694], [1.388, 6.894, 16.422], [8.685, 3.126, 18.324], [8.203, 8.153, 18.241], [4.332, 3.308, 15.047], [10.253, 9.523, 18.398], [9.611, 6.132, 14.66], [6.38, 4.199, 14.721], [3.186, 2.878, 20.369], [10.032, 8.213, 16.234], [5.015, 7.241, 15.863]]}, "run_times": ["melt and quench of 2 cells with the learned potential PET-MAD, 64 runs (164 atoms): 1,841 to 7,386 s each on 4 vCPUs (AMD EPYC, Intel Xeon).", "r²SCAN relaxation in VASP, 128 runs (164 atoms): 1,684 to 7,032 s each on 16 vCPUs (AMD EPYC, Intel Xeon).", "HSE06 single point in VASP, 4 runs (164 atoms): 1,469 to 5,395 s each on 16 vCPUs (AMD EPYC, Intel Xeon)."]}